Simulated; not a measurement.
{"material": "amorphous Ge₁₄Se₇₅Te₁₁", "family": "selector and phase-change alloys", "design": {"base": "Se", "second": "Ge", "second_percent": 14, "third": "Te", "third_percent": 11, "fourth": null, "fourth_percent": 0}, "nominal_atomic_percent": {"Ge": 14.0, "Se": 75.0, "Te": 11.0}, "method": "A learned potential (a NEP) cooled 6 melts of about 100 atoms (starting temperature 1200 K) at 0.7 K/ps, under 0.3 GPa, and another, PET-MAD, annealed them. r²SCAN+rVV10 then relaxed each glass's atoms and volume at 0 K. The melts were cooled under a load, which was chosen to bring six trial glasses near their measured densities. So fast a quench leaves more disorder than a real glass has, and the composition may really crystallise or unmix. VASP then calculated the cells in r²SCAN+rVV10 at one k-point, without spin. A cell counts as relaxed if no force is over 0.15 eV/Å. A learned potential proposes how the ions follow a strain or a field, and directions in which it slides are pinned. That can leave one cell's modulus a fifth too high. The moduli are Voigt's averages, an upper bound. Neighbours are counted within 0.4 Å of the sum of their covalent radii but not across four-membered rings, and their means are over the atoms. The mean bond length averages each kind of bond's median. The formation energy is from the elements' crystals and molecules, whose runs had their own cutoff and k-meshes, with no correction. The electrons' responses are plain r²SCAN's. The spectrum is of independent electrons on a finer mesh, with the empty bands raised by HSE06's shift. Tauc's line is fitted where α is 100,000 to 400,000 per cm. The index is at 1550 nm, from that spectrum alone. The index leaves out the defects' absorption, below the Tauc gap or under 0.25 eV in r²SCAN. A nearly gapless cell's index can be a fifth from the others'.", "check_against_measurements": {"summary": "Against measurements on chalcogenide films and glasses, this method's mean error, and its root-mean-square error in a change, were: density 3% low and 4% (32 cases, and 1 with no value); Young's modulus 14% low and 20% (32 cases); index 7% high and 11% (18 cases); dielectric constant κ 4% high and 24% (8 cases, and 2 with no value); Tauc gap 22% low and 29% (27 cases). Over amorphous materials of all sorts, they were 1% high and 2% for 50 bond lengths, and 1% high and 13% for 53 coordination numbers. Between like materials the Tauc gap did no better than predicting no change. There were too few cases to judge dielectric constant κ. No formation energy or thermal conductivity was compared.", "properties": {"density": {"bar": "met", "least_change_taken_as_resolved": "10%"}, "Young's modulus": {"bar": "missed, with an error in a change of 20%, against a bar of 13% and 44% for predicting no change", "least_change_taken_as_resolved": "22%"}, "refractive index": {"bar": "missed, with an error in a change of 11%, against a bar of 3.5% and 22% for predicting no change", "least_change_taken_as_resolved": "13%"}, "mean bond length": {"bar": "missed, with an error in a change of 2.7% among films, against a bar of 2% and 22% for predicting no change", "least_change_taken_as_resolved": "4%"}, "mean coordination number": {"bar": "missed, with an error in a change of 13% (15% among films), against a bar of 10% and 69% for predicting no change", "least_change_taken_as_resolved": "17%"}}, "failed": {"Tauc gap, between like materials": "an error in a change of 29%, against a bar of 9% and 24% for predicting no change"}}, "remarks": ["Tauc's line is fitted to the cells' mean r²SCAN spectrum of independent electrons, raised by that much, where α is 100,000 to 400,000 cm⁻¹."], "density_g_per_cm3": {"mean": 4.422, "standard_error": 0.031, "cells": 6}, "youngs_modulus_gpa": {"mean": 14.548, "standard_error": 0.592, "cells": 5}, "refractive_index": {"mean": 2.744, "standard_error": 0.01, "cells": 4}, "static_dielectric_constant": {"mean": 10.545, "standard_error": 0.484, "cells": 4}, "tauc_gap_ev": {"mean": 1.421, "standard_error": 0.023, "cells": 4}, "mean_coordination": {"mean": 2.297, "standard_error": 0.003, "cells": 6}, "mean_bond_length_angstrom": {"mean": 2.416, "standard_error": 0.001, "cells": 6}, "formation_energy_ev_per_atom": {"mean": -0.034, "standard_error": 0.002, "cells": 6}, "reuss_lower_bound_on_youngs_modulus_gpa": 13.15, "neighbours": {"Ge": {"Se": {"number": 3.94, "median_distance_angstrom": 2.387}, "Te": {"number": 0.06, "median_distance_angstrom": 2.611}}, "Se": {"Ge": {"number": 0.736, "median_distance_angstrom": 2.387}, "Se": {"number": 0.991, "median_distance_angstrom": 2.358}, "Te": {"number": 0.269, "median_distance_angstrom": 2.566}}, "Te": {"Ge": {"number": 0.076, "median_distance_angstrom": 2.611}, "Se": {"number": 1.833, "median_distance_angstrom": 2.566}, "Te": {"number": 0.273, "median_distance_angstrom": 2.801}}}, "spectrum": {"note": "Near and below the gap it includes the defect states that so fast a quench leaves.", "photon_energy_ev": [0.4, 0.9, 1.4, 1.9, 2.4, 2.9, 3.4, 3.9, 4.4], "epsilon_2": [0.0, 0.12, 0.397, 1.809, 5.036, 7.376, 8.019, 7.718, 6.705]}, "notes_on_the_results": {"remarks": ["Cell 4 gave no elastic constants. They came out unstable, which this method's noise can cause.", "HSE06's highest filled and lowest empty levels at Γ, which may be a defect's, lie 0.66, 1.61, 1.35, 1.57 eV apart in the cells. It puts the six levels on each side of the gap 0.54 eV further apart, on average, than r²SCAN does.", "The cells' own indices are 2.761, 2.750, 2.750, 2.714, and those cells' mean density is 4.400 g/cm³."]}, "run_times": ["melt and quench on a learned NEP in LAMMPS, and an anneal on PET-MAD-S 1.6, 6 runs (100 atoms): 1,024 to 1,385 s each on 4 vCPUs (AMD EPYC).", "r²SCAN+rVV10 relaxation in VASP, 6 runs (100 atoms): 605 to 3,662 s each on 16 vCPUs (AMD EPYC, Intel Xeon).", "r²SCAN response to a field in VASP, 4 runs (100 atoms): 1,787 to 6,020 s each on 16 vCPUs (AMD EPYC).", "r²SCAN+rVV10 force constants in VASP, 4 runs (100 atoms): 497 to 906 s each on 16 vCPUs (AMD EPYC).", "r²SCAN+rVV10 elastic constants in VASP, 5 runs (100 atoms): 820 to 1,136 s each on 16 vCPUs (AMD EPYC, Intel Xeon).", "HSE06 levels in VASP, 4 runs (100 atoms): 217 to 423 s each on 16 vCPUs (AMD EPYC).", "r²SCAN optical spectrum in VASP, 4 runs (100 atoms): 556 to 1,327 s each on 16 vCPUs (AMD EPYC).", "r²SCAN+rVV10 elastic constants in VASP, with no result: 1,285 s on 16 vCPUs (AMD EPYC)."]}